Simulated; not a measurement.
{"material": "amorphous Zn₅₇Ga₃₂Hf₁₁ oxide", "family": "amorphous oxide semiconductors", "design": {"base": "Zn", "second": "Ga", "second_percent": 32, "third": "Hf", "third_percent": 11, "fourth": null, "fourth_percent": 0}, "nominal_atomic_percent": {"Ga": 14.1, "Hf": 4.85, "O": 55.95, "Zn": 25.11}, "method": "One cell of this glass, which learned potentials quenched from the melt and DFT then relaxed. One cell's values scatter about the glass's. Springs kept the hot anions from pairing. So fast a quench leaves more disorder than a real glass has, and the composition may really crystallise or unmix. VASP then calculated the cells in r²SCAN+rVV10 at one k-point, without spin. A cell counts as relaxed if no force is over 0.15 eV/Å. A learned potential proposes how the ions follow a strain or a field, and directions in which it slides are pinned. That can leave one cell's modulus a fifth too high. The moduli are Voigt's averages, an upper bound. Neighbours are counted within 1.32 times the cation's usual distance to its three nearest anions, and their means are over the cations. The mean bond length averages each kind of bond's median. The formation energy is from the elements' crystals and molecules, whose runs had their own cutoff and k-meshes, with no correction. The electrons' responses are plain r²SCAN's. ε∞ is from our DFT code, by perturbation theory on a 3×3×3 mesh, with the cells as VASP had relaxed them. The ions' part of κ is VASP's, with Born charges from a finite field at one k-point. The spectrum is VASP's, of independent electrons on a 3×3×3 mesh, with the empty bands raised by HSE06's shift. Tauc's line is fitted where α is 30,000 to 200,000 per cm, and no gap is given where it ends well below the cells' lowest transitions. The index is at 633 nm, from our DFT code's ε∞, with that spectrum's dispersion.", "check_against_measurements": {"summary": "Against measurements on dense films and bulk glasses of oxides and oxynitrides, this method's mean error, and its root-mean-square error in a change, were: density 1% low and 5% (45 cases); Young's modulus 18% low and 21% (29 cases); index 1% high and 3% (34 cases); dielectric constant κ 3% low and 37% (76 cases); Tauc gap 13% low and 23% (31 cases, and 1 with no value). Over amorphous materials of all sorts, they were 1% high and 2% for 50 bond lengths, and 1% high and 13% for 53 coordination numbers. No formation energy or thermal conductivity was compared. Those cases had ε∞ from VASP's finite field at one k-point, so the index and κ with our DFT code's ε∞ haven't been compared with measurements.", "properties": {"density": {"bar": "met", "least_change_taken_as_resolved": "12%"}, "Young's modulus": {"bar": "missed, with an error in a change of 21% (23% among films), against a bar of 11% and 64% for predicting no change", "least_change_taken_as_resolved": "26%"}, "refractive index": {"bar": "missed, with an error in a change of 4.1% among films, against a bar of 3.5% and 19% for predicting no change", "least_change_taken_as_resolved": "7%"}, "dielectric constant κ": {"bar": "missed, with an error in a change of 37% (45% among films), against a bar of 15% and 90% for predicting no change", "least_change_taken_as_resolved": "57%"}, "mean bond length": {"bar": "missed, with an error in a change of 2.7% among films, against a bar of 2% and 22% for predicting no change", "least_change_taken_as_resolved": "4%"}, "mean coordination number": {"bar": "missed, with an error in a change of 13% (15% among films), against a bar of 10% and 69% for predicting no change", "least_change_taken_as_resolved": "17%"}}}, "atoms_in_the_cell": {"Ga": 14, "Hf": 5, "O": 56, "Zn": 25}, "density_g_per_cm3": 6.247, "youngs_modulus_gpa": 112.119, "mean_coordination": 4.614, "mean_bond_length_angstrom": 1.978, "formation_energy_ev_per_atom": -2.039, "static_dielectric_constant": 15.2, "refractive_index": 2.042, "bulk_modulus_gpa": 123.645, "shear_modulus_gpa": 41.56, "electronic_dielectric_constant": 4.024, "hse06_gap_between_levels_at_gamma_ev": 3.326, "failures": [], "structure_from_the_learned_potential": {"cubic_cell_side_angstrom": 10.563, "positions_angstrom": {"Ga": [[6.069, 1.089, 3.952], [9.878, 9.198, 0.762], [8.609, 2.137, 7.234], [5.684, 1.457, 8.381], [9.225, 1.959, 10.194], [1.023, 5.545, 2.87], [2.252, 4.28, 7.068], [3.805, 3.455, 9.654], [5.004, 9.24, 5.867], [5.307, 6.442, 10.067], [9.409, 0.901, 2.983], [1.871, 9.501, 6.717], [6.898, 8.455, 1.31], [8.742, 6.242, 10.296]], "Hf": [[2.632, 8.096, 0.546], [7.221, 6.839, 7.324], [0.055, 6.887, 5.665], [8.199, 9.905, 8.835], [3.833, 0.643, 1.001]], "O": [[7.376, 1.91, 9.851], [2.994, 3.947, 0.742], [2.231, 2.814, 5.847], [8.473, 8.02, 8.534], [5.349, 5.236, 2.819], [3.151, 1.778, 2.796], [2.891, 9.479, 2.185], [10.267, 9.921, 2.404], [2.626, 4.851, 3.616], [7.122, 7.452, 2.917], [0.831, 8.858, 10.32], [2.632, 6.984, 9.366], [10.039, 5.773, 3.856], [1.646, 10.21, 5.049], [6.29, 10.261, 8.985], [7.8, 4.161, 3.349], [0.457, 4.181, 1.646], [2.161, 3.97, 8.853], [3.538, 9.7, 10.148], [1.785, 0.391, 7.794], [9.363, 3.211, 5.974], [8.878, 1.851, 1.457], [8.805, 6.254, 6.215], [5.788, 1.712, 2.195], [6.949, 6.963, 0.211], [9.665, 2.863, 8.665], [0.678, 8.174, 7.124], [4.862, 10.322, 4.335], [9.368, 7.429, 1.163], [5.601, 9.741, 1.556], [4.766, 0.307, 7.047], [8.642, 0.283, 7.084], [8.187, 4.65, 0.627], [8.041, 9.693, 0.507], [5.284, 4.638, 9.826], [5.292, 2.674, 4.728], [4.336, 2.894, 7.793], [4.584, 7.718, 4.52], [4.641, 1.744, 10.056], [6.855, 2.618, 7.421], [6.739, 8.604, 6.203], [5.421, 7.284, 8.421], [4.391, 7.101, 0.967], [9.589, 8.489, 4.697], [3.531, 8.613, 6.919], [9.839, 0.253, 9.774], [1.759, 6.57, 1.54], [0.179, 2.039, 3.457], [10.427, 5.858, 9.54], [1.978, 1.211, 0.496], [0.707, 5.242, 6.7], [7.866, 0.523, 4.052], [7.909, 5.392, 8.634], [1.545, 7.313, 4.323], [6.418, 5.44, 5.935], [3.578, 5.403, 6.433]], "Zn": [[7.053, 5.602, 1.911], [0.732, 7.44, 8.885], [4.598, 8.726, 2.9], [3.682, 5.343, 1.842], [7.079, 3.869, 9.607], [8.262, 9.684, 5.461], [3.185, 6.386, 4.787], [3.167, 1.494, 7.061], [9.831, 4.722, 7.985], [9.064, 7.373, 3.124], [0.431, 2.604, 5.213], [2.927, 0.249, 3.863], [6.013, 3.469, 3.005], [0.821, 9.048, 3.724], [1.58, 2.589, 1.822], [5.513, 3.777, 6.445], [1.303, 0.214, 9.6], [1.393, 4.948, 10.481], [4.583, 9.386, 8.584], [8.398, 4.671, 5.077], [3.599, 6.79, 7.732], [9.219, 3.756, 2.121], [6.003, 6.416, 4.312], [3.392, 3.143, 4.204], [6.936, 0.882, 0.897]]}}, "structure_relaxed_by_dft": {"cubic_cell_side_angstrom": 10.536, "positions_angstrom": {"Ga": [[6.052, 1.066, 3.938], [9.839, 9.209, 0.743], [8.741, 2.003, 7.059], [5.807, 1.444, 8.337], [9.1, 1.925, 10.059], [1.077, 5.571, 2.761], [2.051, 4.243, 6.946], [3.811, 3.395, 9.575], [4.976, 9.187, 5.918], [5.157, 6.484, 10.117], [9.379, 0.918, 2.891], [1.768, 9.469, 6.567], [6.922, 8.456, 1.354], [8.636, 6.34, 10.174]], "Hf": [[2.542, 8.105, 0.633], [7.09, 6.712, 7.261], [10.499, 7.017, 5.748], [8.207, 9.733, 8.742], [3.794, 0.671, 1.045]], "O": [[7.227, 2.018, 9.765], [2.937, 3.937, 0.676], [2.326, 2.78, 5.77], [8.437, 7.799, 8.686], [5.462, 5.147, 2.827], [3.144, 1.845, 2.781], [2.868, 9.527, 2.287], [10.253, 9.902, 2.386], [2.695, 4.995, 3.534], [7.137, 7.457, 2.973], [0.819, 8.868, 10.266], [2.53, 6.807, 9.516], [10.22, 5.847, 3.931], [1.451, 10.477, 4.989], [6.341, 10.22, 9.001], [7.971, 4.224, 3.37], [0.507, 4.316, 1.519], [2.136, 3.774, 8.722], [3.518, 9.625, 10.209], [1.803, 0.407, 7.698], [9.665, 2.862, 5.767], [8.808, 1.869, 1.355], [8.646, 6.187, 6.082], [5.801, 1.707, 2.176], [6.81, 6.951, 0.272], [9.643, 2.809, 8.561], [0.459, 8.323, 7.244], [4.828, 10.299, 4.377], [9.228, 7.461, 1.133], [5.553, 9.694, 1.568], [4.781, 0.264, 7.084], [8.731, 0.132, 7.034], [8.191, 4.711, 0.615], [8.003, 9.707, 0.486], [5.192, 4.666, 9.907], [5.318, 2.684, 4.669], [4.518, 2.867, 7.81], [4.625, 7.702, 4.556], [4.597, 1.689, 10.055], [6.963, 2.363, 7.105], [6.74, 8.592, 6.325], [5.308, 7.302, 8.458], [4.201, 6.997, 1.111], [9.535, 8.475, 4.666], [3.431, 8.608, 6.937], [9.759, 0.228, 9.664], [1.414, 7.235, 2.064], [0.158, 2.142, 3.261], [10.362, 5.832, 9.531], [1.928, 1.174, 0.485], [0.513, 5.259, 6.734], [7.857, 0.523, 3.995], [7.804, 5.289, 8.572], [1.662, 7.717, 4.868], [6.088, 5.5, 6.043], [3.349, 5.443, 6.466]], "Zn": [[7.14, 5.653, 1.95], [0.684, 7.421, 8.892], [4.585, 8.681, 2.929], [3.851, 5.124, 1.824], [6.98, 3.945, 9.747], [8.213, 9.644, 5.395], [3.137, 6.475, 4.845], [3.24, 1.522, 7.077], [9.692, 4.689, 8.034], [9.116, 7.383, 3.106], [0.688, 1.882, 5.109], [2.961, 0.324, 3.917], [6.249, 3.421, 3.027], [1.063, 8.921, 3.444], [1.534, 2.592, 1.771], [5.661, 3.666, 6.39], [1.275, 0.243, 9.49], [1.392, 4.84, 10.233], [4.56, 9.393, 8.618], [9.017, 4.494, 4.961], [3.484, 6.788, 7.778], [9.269, 3.738, 2.014], [6.018, 6.356, 4.316], [3.445, 3.242, 4.164], [6.846, 0.851, 0.802]]}}, "run_times": ["r²SCAN response to a field in our DFT code, 4 runs (100 atoms): 32 to 36 s each on one H100."]}